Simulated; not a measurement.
{"formula": "Ta6W", "space_group": "C2/m", "property": "relaxed structure and formation energy", "method": {"name": "r²SCAN", "program": "dft", "known_error": "On alloys and other crystals with few anions or none in our tests, it missed measured formation enthalpies by 0.05 eV per atom and volumes by 1.5% on average. Its competing phases and elements may have used one too. Put on one zero, their energies agreed within 0.13 meV per atom in nine of ten, but about one magnetic run in fifty ended in another state."}, "notes": ["A learned potential took the relaxation's first steps, and DFT finished it. No distortion of lower symmetry was looked for, except any that an order of spins or orbitals brings, so the crystal may be unstable against one.", "The values with spin–orbit coupling rest on a further run, with no atom moved. All the others leave it out.", "The hull is built from a list of measured and predicted phases of these elements, in the same method. Most of those were relaxed by a learned potential and then loosely by DFT, which in a few left the potential's cell as it was.", "In our tests the cohesive energies of 22 transition metals missed by 0.4 eV per atom on average, and a compound carries its elements' errors in proportion.", "The states at the Fermi level are averaged over about 0.1 eV.", "A label such as Ta1 counts that element's sites, in the structure's order.", "The formation energy is relative to bcc Ta and bcc W."], "caution": "Some of these results are doubtful; see the notes after them.", "values": {"formation_energy_eV_per_atom": -0.034, "energy_above_hull_meV_per_atom": 7, "cohesive_energy_eV_per_atom": 7.99, "band_gap_eV": 0.0, "states_at_fermi_level_per_eV_per_atom": 1.04, "unenhanced_sommerfeld_coefficient_mJ_per_K2_per_mol_of_atoms": 2.45, "density_g_per_cm3": 17.01, "volume_Å3_per_atom": 17.71, "magnetic_order": "none", "formation_energy_with_spin_orbit_eV_per_atom": -0.032, "band_gap_with_spin_orbit_eV": 0.0, "states_at_fermi_level_with_spin_orbit_per_eV_per_atom": 1.07, "dimensions_of_bonding": 3, "is_polar": false, "nearest_neighbours_Å": {"Ta–W": 2.78, "Ta–Ta": 2.82}, "neighbours": {"Ta1": "13 Ta (8 at 2.82 to 2.87 and 5 at 3.27 to 3.33 Å) and 1 W at 3.32 Å", "Ta2": "3 W (2 at 2.78 and 1 at 3.35 Å) and 11 Ta at 2.86 to 3.31 Å", "Ta3": "2 W at 2.80 Å and 12 Ta at 2.86 to 3.40 Å", "W": "12 Ta (8 at 2.78 to 2.80 and 4 at 3.32 to 3.35 Å) and 2 W at 3.27 Å"}, "lowest_mixture_of_other_formulas": [{"formula": "Ta3W", "space_group": "Immm", "share_of_atoms": 0.571, "formation_energy_eV_per_atom": -0.064, "structure_is_from": "Alexandria"}, {"formula": "Ta", "space_group": "P-42_1m", "share_of_atoms": 0.429, "formation_energy_eV_per_atom": -0.01, "lies_below_the_elements_reference": true, "structure_is_from": "the Materials Project"}], "energy_above_that_mixture_meV_per_atom": 7}, "structure": {"cell": {"a": 10.393, "b": 3.265, "c": 7.381, "beta": 98.26}, "sites": [["Ta", "4i", 0.1432, 0, 0.4326], ["Ta", "4i", 0.2932, 0, 0.8603], ["Ta", "4i", 0.4287, 0, 0.278], ["W", "2a", 0, 0, 0]], "relaxed_in": "r²SCAN", "before_relaxation": {"source": "a guess, made by putting other elements into another crystal's structure, and relaxing or resizing it with learned potentials", "space_group": "C2/m", "cell": {"a": 10.43, "b": 3.268, "c": 7.383, "beta": 98.21}, "sites": [["Ta", "4i", 0.1429, 0, 0.4305], ["Ta", "4i", 0.291, 0, 0.8603], ["Ta", "4i", 0.4289, 0, 0.2789], ["W", "2a", 0, 0, 0]]}}, "notes_on_the_results": {"notes": ["Learned potentials relaxed some other structures of this formula and put them higher, and DFT didn't calculate them, so one may still be lower. The nearest is in space group R-3, and is estimated to lie about 10 meV per atom higher.", "The relaxed crystal is itself among the listed phases, one built by analogy with a form of Ta₆Mo.", "No lower state came from starting with parallel or opposed spins."]}, "run_times": {"relaxation_and_ground_state": ["The learned potential PET-MAD, first guess at the structure, which DFT may not use (7 atoms): 12 s on 4 vCPUs (AMD EPYC).", "r²SCAN single point, 20 runs (7 atoms): from 12 s (288 k-points, light settings) to 30 s (288 k-points, spin-polarised, light settings) on 4 vCPUs (AMD EPYC), summing to 6.8 min.", "r²SCAN single point (7 atoms, 750 k-points): 9 s on 16 vCPUs (AMD EPYC).", "r²SCAN relaxation, 2 runs (7 atoms, 5 steps): 10 s (400 k-points) and 21 s (750 k-points) on 16 vCPUs.", "r²SCAN single point with band energies (7 atoms, 384 k-points, bands at 482 k-points): 10 s on 16 vCPUs (AMD EPYC).", "r²SCAN single point with density of states (7 atoms, 144 k-points, 1,152-point k-mesh for the density of states): 6 s on 16 vCPUs (AMD EPYC).", "r²SCAN+SOC single point with density of states (7 atoms, 144 k-points, 1,152-point k-mesh for the density of states): 24 s on 16 vCPUs (AMD EPYC).", "Together these used 49 vCPU-minutes."]}}